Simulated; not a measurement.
{"material": "amorphous SiO₂/largely crystalline HfO₂ with an oxide layer of 75% Sc and 25% Ge", "family": "dipole layers between amorphous silica and largely crystalline hafnia", "design": {"dopant": "Ge", "codopant": "Sc", "share": 75}, "added_cations_1e14_per_cm2": {"Ge": 1.81, "Sc": 5.44}, "method": "Learned potentials made this structure. NEP89 quenched the two films, and PET-MAD relaxed them, and then, with every mass set to 25 u, melted the middle of the stack at 5000 K, held it at 3200 K for 4.5 ps, cooled it to 1400 K in 9 ps and then to 100 K, and relaxed it. r²SCAN at 500 eV (PAW, Γ point, dipole correction) then relaxed it for up to 12 steps, towards 0.12 eV/Å. Atoms tagged 0 stayed where the potentials put them, and those tagged 2 moved as one body. The undoped stacks' and crystalline oxides' values were calculated beforehand in the DFT code, with the same PAW files. A threshold shift is the vacuum step of a blank, which is the same stack with a layer of HfO₂, less this stack's.", "check_against_measurements": "This method missed its check: for six elements, differences between mean shifts were 0.32 V off, where 0.25 was allowed and predicting no change gives 0.44. That supports a large change's direction, and not its size. The other quantities are unchecked. No measured shift was compared for Ge. Measured with Sc alone, in other stacks: −0.05 V for a whole film of its oxide, with fixed charge taken out (Adachi et al., ECS Transactions 11(4), 157, 2007).", "limits": "There is no silicon channel, gate metal or fixed charge, and the layer was put at the interface by hand. The potentials have no explicit long-range electrostatics. PET-MAD's energies favour large dipoles more than r²SCAN's do, so it probably exaggerates differences between layers. The slab's free faces can set its gap. The melt's height is fixed by an assumed volume for each oxide, which the added thickness mostly repeats.", "note": "This is one small glass. Its step scatters from glass to glass by 0.6 to 1.2 V, depending on the layer, so only the mean of many is a prediction. A state's shares are as the DFT code divides it among the atoms, and another division would give other shares.", "zero_of_the_shifts": "The blank only adds HfO₂ to HfO₂, which should shift nothing, yet its vacuum step lies 0.26 ± 0.05 V from that of the stack with no layer, for an unknown cause. So the zero of these shifts is unsure by about that much, and those from the blank were mostly more negative than the measured ones. This layer's mean shift is negative from the blank and positive from the stack with no layer, so the calculation doesn't show which way it moves a threshold.", "threshold_shift_of_all_cells_V": {"mean": -0.05, "standard_error": 0.074, "cells": 128, "mean_from_the_stack_with_no_layer": 0.215}, "r2SCAN": {"vacuum_step_hafnia_less_silica_eV": -1.451, "slab_gap_eV": 4.428, "highest_filled_state_shares": {"Si": 0.02, "O": 0.95, "Hf": 0.0, "Sc": 0.03, "Ge": 0.0}, "lowest_empty_state_shares": {"Si": 0.03, "O": 0.54, "Hf": 0.14, "Sc": 0.14, "Ge": 0.15}, "threshold_shift_V": -0.401, "largest_force_left_eV_per_angstrom": 0.085, "dopants": {"Ge": {"effective_coordination_number": 3.9, "oxygen_bond_angstrom": 1.755, "share_of_its_oxygens_on_Si": 0.29, "share_of_its_oxygens_on_Hf": 0.43}, "Sc": {"effective_coordination_number": 4.47, "oxygen_bond_angstrom": 2.046, "share_of_its_oxygens_on_Si": 0.4, "share_of_its_oxygens_on_Hf": 0.45}}, "Si_O_Si_bridges": 42, "oxygens_on_one_Si": 11, "O_O_bonds": 0}, "structure_from_the_learned_potentials": {"cell_angstrom": [10.5, 10.5, 29.0], "elements": "Si Si Si O O O O O Si O O O O O O O O O Si O Si O O O Si O O O O O Si O Si O O Si Si O Si Si Si O O O Si O O O Si O O Si O Si Si O O O O O O O O Si O O O Si Si O Si Si Hf O O Hf Hf O Hf O O O O O O Hf O Hf O Hf Hf O O Hf Hf O O O O Hf O O Hf O O O O Hf Hf Hf O Hf O O O O O Hf O O O O O Hf O Hf Hf O Hf O O O Hf O Hf O O O O O Hf O O O Sc O Sc Sc O Sc O O O O Sc Ge Ge O O O O O O Sc O", "tags": "101000110010010110110100101010110101100011110110011011010001100101011000122122212221121222221212122211121121112211112121112121221111222221211121111111111111111111111", "positions_angstrom": [[5.321, 9.485, 10.667], [5.356, 6.507, 6.042], [5.532, 1.625, 9.367], [4.18, 5.397, 5.881], [1.628, 4.806, 5.81], [1.114, 8.47, 7.976], [5.683, 2.538, 13.087], [3.564, 3.956, 12.448], [8.049, 5.33, 6.254], [6.78, 2.412, 8.707], [1.966, 7.449, 15.243], [6.089, 2.103, 6.19], [2.906, 4.525, 8.105], [2.091, 9.611, 12.557], [0.042, 10.028, 6.178], [5.724, 9.188, 12.214], [5.611, 5.598, 12.593], [6.75, 5.894, 5.449], [2.893, 5.597, 9.34], [7.683, 0.351, 12.109], [1.043, 8.726, 6.384], [5.564, 8.095, 9.9], [2.514, 9.02, 5.825], [9.442, 9.755, 8.51], [0.493, 1.728, 9.718], [4.476, 9.098, 7.728], [3.75, 9.851, 10.624], [7.927, 3.803, 6.762], [0.203, 7.774, 13.074], [8.487, 1.21, 6.959], [0.347, 4.565, 10.634], [1.682, 0.888, 10.454], [0.017, 8.71, 9.134], [0.248, 4.245, 12.206], [3.513, 2.834, 6.168], [2.72, 0.227, 11.485], [9.156, 1.024, 12.133], [0.571, 7.324, 5.724], [4.574, 1.642, 6.542], [4.758, 7.742, 8.562], [4.43, 2.619, 12.121], [9.647, 1.466, 10.643], [6.08, 0.212, 9.96], [4.827, 2.471, 10.546], [0.358, 5.767, 6.163], [0.872, 3.261, 9.817], [0.588, 8.977, 10.617], [5.62, 6.753, 7.625], [9.351, 6.058, 8.688], [1.504, 5.656, 10.195], [9.404, 4.991, 9.928], [4.083, 9.208, 6.148], [4.094, 5.353, 10.399], [2.624, 1.246, 15.011], [9.804, 0.37, 7.382], [9.563, 7.454, 9.416], [4.896, 7.964, 5.423], [0.142, 5.61, 7.783], [4.504, 1.344, 8.146], [6.314, 0.12, 14.35], [10.255, 5.445, 14.856], [0.369, 1.413, 8.086], [4.37, 0.25, 5.724], [4.101, 5.477, 12.02], [9.456, 5.36, 5.427], [3.235, 6.673, 12.664], [3.315, 7.041, 8.729], [0.548, 9.1, 12.226], [6.914, 9.832, 13.103], [8.207, 6.273, 7.574], [3.06, 4.377, 6.482], [7.349, 2.369, 7.171], [8.558, 4.84, 16.067], [9.954, 5.276, 23.521], [6.457, 8.083, 23.576], [8.192, 10.439, 19.503], [1.207, 9.234, 23.145], [9.956, 0.026, 23.522], [8.205, 3.984, 23.15], [9.763, 7.992, 15.868], [1.206, 7.764, 21.755], [1.204, 5.24, 21.563], [2.954, 5.277, 23.516], [4.703, 0.94, 17.932], [6.496, 3.874, 19.71], [2.956, 1.401, 22.046], [1.129, 1.09, 17.86], [8.208, 9.233, 23.15], [6.453, 2.834, 23.577], [6.455, 1.397, 22.052], [1.205, 3.984, 23.144], [8.203, 2.513, 21.763], [6.334, 1.699, 16.226], [2.956, 6.65, 22.046], [8.152, 5.058, 19.446], [4.714, 10.49, 21.564], [4.723, 3.531, 17.938], [2.957, 8.087, 23.572], [4.711, 5.241, 21.565], [4.706, 3.984, 23.147], [3.449, 1.324, 12.43], [2.94, 6.391, 19.902], [1.189, 10.284, 19.382], [8.206, 7.763, 21.76], [6.414, 1.161, 19.89], [7.054, 4.136, 15.039], [8.205, 5.237, 21.566], [2.961, 7.624, 18.267], [10.163, 7.529, 18.114], [2.967, 2.415, 18.15], [4.708, 7.765, 21.758], [9.953, 1.398, 22.049], [1.259, 6.295, 17.921], [9.892, 3.867, 19.475], [8.397, 6.358, 17.723], [6.512, 6.419, 19.824], [8.205, 10.488, 21.567], [6.41, 2.38, 18.149], [6.455, 5.274, 23.524], [10.015, 1.104, 19.92], [4.97, 7.57, 14.886], [8.296, 1.222, 17.998], [1.204, 10.49, 21.562], [10.035, 2.445, 17.97], [9.959, 8.086, 23.573], [4.703, 10.17, 19.463], [4.709, 9.234, 23.147], [1.203, 2.513, 21.755], [1.235, 4.92, 19.441], [4.648, 6.338, 17.929], [7.995, 3.803, 17.736], [9.971, 6.422, 19.863], [6.457, 6.648, 22.05], [4.706, 2.515, 21.757], [9.955, 6.649, 22.048], [6.456, 0.024, 23.525], [2.957, 0.027, 23.515], [9.747, 3.15, 15.964], [2.954, 2.836, 23.57], [2.917, 1.102, 19.828], [4.737, 4.958, 19.437], [1.289, 8.804, 17.914], [9.956, 2.836, 23.574], [9.688, 9.117, 19.224], [6.25, 7.628, 18.097], [4.58, 8.888, 17.717], [0.107, 3.323, 13.967], [7.013, 2.188, 14.402], [1.363, 1.742, 14.213], [5.846, 5.849, 14.453], [2.982, 3.857, 19.707], [10.128, 10.339, 12.656], [3.415, 10.35, 15.022], [9.016, 2.17, 13.295], [5.342, 10.384, 16.156], [0.39, 7.074, 14.691], [8.029, 8.193, 15.353], [1.299, 3.582, 17.882], [7.109, 8.957, 16.607], [7.613, 6.523, 15.161], [2.982, 9.064, 19.721], [7.971, 8.754, 13.707], [3.153, 2.256, 16.087], [3.371, 8.14, 13.991], [6.563, 9.161, 19.375]]}, "structure_after_r2SCAN": {"cell_angstrom": [10.5, 10.5, 29.0], "elements": "Si Si Si O O O O O Si O O O O O O O O O Si O Si O O O Si O O O O O Si O Si O O Si Si O Si Si Si O O O Si O O O Si O O Si O Si Si O O O O O O O O Si O O O Si Si O Si Si Hf O O Hf Hf O Hf O O O O O O Hf O Hf O Hf Hf O O Hf Hf O O O O Hf O O Hf O O O O Hf Hf Hf O Hf O O O O O Hf O O O O O Hf O Hf Hf O Hf O O O Hf O Hf O O O O O Hf O O O Sc O Sc Sc O Sc O O O O Sc Ge Ge O O O O O O Sc O", "tags": "101000110010010110110100101010110101100011110110011011010001100101011000122122212221121222221212122211121121112211112121112121221111222221211121111111111111111111111", "positions_angstrom": [[5.389, 9.523, 10.624], [5.356, 6.507, 6.042], [5.553, 1.595, 9.343], [4.18, 5.397, 5.881], [1.628, 4.806, 5.81], [1.114, 8.47, 7.976], [5.928, 2.623, 12.926], [3.744, 4.048, 12.459], [8.049, 5.33, 6.254], [6.78, 2.412, 8.707], [2.321, 7.592, 15.112], [6.089, 2.103, 6.19], [2.906, 4.525, 8.105], [2.221, 9.711, 12.504], [0.042, 10.028, 6.178], [5.814, 9.273, 12.17], [5.822, 5.653, 12.348], [6.75, 5.894, 5.449], [2.908, 5.597, 9.324], [7.836, 0.375, 11.876], [1.043, 8.726, 6.384], [5.526, 8.093, 9.92], [2.514, 9.02, 5.825], [9.442, 9.755, 8.51], [0.6, 1.804, 9.666], [4.476, 9.098, 7.728], [3.866, 10.043, 10.633], [7.927, 3.803, 6.762], [0.439, 7.788, 12.954], [8.487, 1.21, 6.959], [0.389, 4.598, 10.573], [1.823, 1.087, 10.502], [0.017, 8.71, 9.134], [0.363, 4.232, 12.124], [3.513, 2.834, 6.168], [2.829, 0.374, 11.512], [9.303, 1.034, 12.023], [0.571, 7.324, 5.724], [4.574, 1.642, 6.542], [4.758, 7.742, 8.562], [4.598, 2.72, 12.112], [9.771, 1.506, 10.555], [6.177, 0.182, 9.848], [4.795, 2.377, 10.539], [0.358, 5.767, 6.163], [0.924, 3.347, 9.684], [0.701, 9.048, 10.545], [5.62, 6.753, 7.625], [9.351, 6.058, 8.688], [1.531, 5.714, 10.178], [9.414, 4.998, 9.928], [4.083, 9.208, 6.148], [4.148, 5.293, 10.313], [2.99, 1.295, 14.525], [9.804, 0.37, 7.382], [9.576, 7.453, 9.436], [4.896, 7.964, 5.423], [0.142, 5.61, 7.783], [4.504, 1.344, 8.146], [6.612, 0.249, 14.178], [10.629, 5.544, 14.777], [0.369, 1.413, 8.086], [4.37, 0.25, 5.724], [4.275, 5.547, 11.91], [9.456, 5.36, 5.427], [3.459, 6.789, 12.514], [3.315, 7.041, 8.729], [0.704, 9.15, 12.152], [7.102, 9.906, 12.933], [8.207, 6.273, 7.574], [3.06, 4.377, 6.482], [7.349, 2.369, 7.171], [8.853, 4.994, 15.824], [10.241, 5.482, 23.19], [6.744, 8.289, 23.245], [8.462, 10.611, 19.182], [1.495, 9.44, 22.814], [10.243, 0.232, 23.191], [8.492, 4.189, 22.818], [10.084, 8.161, 15.636], [1.493, 7.97, 21.423], [1.491, 5.446, 21.232], [3.242, 5.482, 23.185], [4.965, 1.134, 17.648], [6.751, 4.076, 19.431], [3.243, 1.606, 21.715], [1.431, 1.261, 17.536], [8.495, 9.439, 22.818], [6.74, 3.039, 23.246], [6.742, 1.603, 21.72], [1.492, 4.19, 22.813], [8.49, 2.718, 21.432], [6.614, 1.855, 15.998], [3.244, 6.856, 21.715], [8.425, 5.252, 19.142], [5.001, 10.695, 21.233], [5.011, 3.726, 17.585], [3.244, 8.292, 23.241], [4.998, 5.446, 21.234], [4.993, 4.19, 22.816], [3.576, 1.429, 12.603], [3.223, 6.573, 19.566], [1.488, 10.474, 19.064], [8.494, 7.969, 21.429], [6.7, 1.352, 19.586], [7.354, 4.278, 14.786], [8.492, 5.443, 21.235], [3.234, 7.805, 17.917], [10.439, 7.721, 17.838], [3.259, 2.586, 17.737], [4.996, 7.97, 21.427], [10.241, 1.604, 21.718], [1.524, 6.478, 17.61], [10.184, 4.061, 19.151], [8.701, 6.524, 17.428], [6.8, 6.624, 19.496], [8.492, 10.694, 21.236], [6.693, 2.578, 17.881], [6.742, 5.48, 23.192], [10.311, 1.31, 19.588], [5.312, 7.623, 14.698], [8.576, 1.405, 17.702], [1.491, 10.695, 21.231], [10.334, 2.584, 17.708], [10.246, 8.291, 23.241], [4.969, 10.351, 19.157], [4.997, 9.44, 22.816], [1.491, 2.719, 21.424], [1.527, 5.091, 19.102], [4.925, 6.521, 17.605], [8.241, 3.99, 17.472], [10.251, 6.611, 19.563], [6.744, 6.853, 21.719], [4.994, 2.72, 21.426], [10.242, 6.855, 21.717], [6.743, 0.23, 23.194], [3.244, 0.232, 23.184], [9.946, 3.228, 15.72], [3.241, 3.042, 23.239], [3.196, 1.301, 19.491], [4.998, 5.143, 19.103], [1.563, 8.989, 17.624], [10.243, 3.041, 23.243], [9.97, 9.316, 18.932], [6.524, 7.808, 17.773], [4.861, 9.078, 17.387], [0.346, 3.274, 13.859], [7.312, 2.321, 14.23], [1.508, 1.673, 14.074], [6.188, 5.937, 14.192], [3.264, 4.024, 19.336], [10.26, 10.361, 12.587], [3.745, 10.367, 14.751], [9.195, 2.17, 13.176], [5.575, 10.56, 15.921], [0.751, 7.159, 14.572], [8.354, 8.315, 15.103], [1.582, 3.758, 17.518], [7.45, 9.1, 16.347], [7.955, 6.644, 14.893], [3.272, 9.238, 19.396], [8.17, 8.808, 13.449], [3.523, 2.304, 15.632], [3.732, 8.261, 13.839], [6.831, 9.36, 19.046]]}, "run_times": ["melt and quench of 2 cells with the learned potential PET-MAD, 64 runs (165 atoms): 1,991 to 5,880 s each on 4 vCPUs (AMD EPYC, Intel Xeon).", "r²SCAN relaxation, 128 runs (165 atoms): 129 to 1,307 s each on 16 vCPUs (AMD EPYC, Intel Xeon).", "HSE06 single point, 4 runs (165 atoms): 437 to 1,139 s each on 16 vCPUs (AMD EPYC, Intel Xeon)."]}